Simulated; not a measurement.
{"formula": "Pt2AgIn", "space_group": "Cmmm", "property": "relaxed structure and formation energy", "method": {"name": "r²SCAN", "program": "our DFT code", "known_error": "On alloys and other crystals with few anions or none in our tests, it missed measured formation enthalpies by 0.05 eV per atom and volumes by 1.5% on average. Its competing phases and elements may have used any of our builds. Put on one zero, their energies agreed within 0.13 meV per atom in nine of ten, but about one magnetic run in fifty ended in another state."}, "notes": ["A learned potential took the relaxation's first steps, and DFT finished it. No distortion of lower symmetry was looked for, except any that an order of spins or orbitals brings, so the crystal may be unstable against one.", "The values with spin–orbit coupling rest on a further run, with no atom moved. All the others leave it out. In our tests on six compounds, our DFT code and VASP differed by 0.01 eV per atom on average in the coupling's effect on the formation energy.", "The hull is built from a list of measured and predicted phases of these elements, in the same method. Most of those were relaxed by a learned potential and then loosely by DFT, which in a few left the potential's cell as it was.", "In our tests the cohesive energies of 22 transition metals missed by 0.4 eV per atom on average, and a compound carries its elements' errors in proportion.", "The states at the Fermi level are averaged over about 0.1 eV.", "The formation energy is relative to fcc Pt, fcc Ag and tetragonal In."], "caution": "Some of these results are doubtful; see the notes after them.", "values": {"formation_energy_eV_per_atom": -0.324, "energy_above_hull_meV_per_atom": 65, "cohesive_energy_eV_per_atom": 4.48, "band_gap_eV": 0.0, "states_at_fermi_level_per_eV_per_atom": 0.29, "unenhanced_sommerfeld_coefficient_mJ_per_K2_per_mol_of_atoms": 0.68, "density_g_per_cm3": 15.19, "volume_Å3_per_atom": 16.75, "magnetic_order": "none", "formation_energy_with_spin_orbit_eV_per_atom": -0.289, "band_gap_with_spin_orbit_eV": 0.0, "states_at_fermi_level_with_spin_orbit_per_eV_per_atom": 0.29, "dimensions_of_bonding": 3, "is_polar": false, "nearest_neighbours_Å": {"Pt–Ag": 2.84, "Pt–In": 2.84}, "neighbours": {"Pt": "4 In at 2.84 Å, 4 Ag at 2.84 Å and 4 Pt (2 at 2.92 and 2 at 2.99 Å) [cuboctahedron]", "Ag": "8 Pt at 2.84 Å, 2 In at 2.92 Å and 2 Ag at 2.99 Å [cuboctahedron]", "In": "8 Pt at 2.84 Å, 2 Ag at 2.92 Å and 2 In at 2.99 Å [cuboctahedron]"}, "lowest_mixture_of_other_formulas": [{"formula": "Pt3In2", "space_group": "P6_3/mmc", "share_of_atoms": 0.476, "formation_energy_eV_per_atom": -0.583, "structure_is_from": "the Materials Project"}, {"formula": "PtAg7", "space_group": "Fm-3m", "share_of_atoms": 0.286, "formation_energy_eV_per_atom": -0.026, "structure_is_from": "Alexandria"}, {"formula": "Pt3In", "space_group": "Pm-3m", "share_of_atoms": 0.238, "formation_energy_eV_per_atom": -0.433, "structure_is_from": "the Materials Project"}], "energy_above_that_mixture_meV_per_atom": 65}, "structure": {"cell": {"a": 5.836, "b": 7.685, "c": 2.988}, "sites": [["Pt", "4e", 0.25, 0.25, 0], ["Ag", "2c", 0.5, 0, 0.5], ["In", "2d", 0, 0, 0.5]], "relaxed_in": "r²SCAN", "before_relaxation": {"source": "a calculated one from the Alexandria database", "space_group": "Cmmm", "cell": {"a": 5.866, "b": 7.824, "c": 2.999}, "sites": [["Pt", "4e", 0.25, 0.25, 0], ["Ag", "2c", 0.5, 0, 0.5], ["In", "2d", 0, 0, 0.5]]}}, "notes_on_the_results": {"notes": ["Another structure of this formula, one built by analogy with a form of Pt₂CuIn, in space group P4/mmm, lies 42 meV per atom below the crystal. That structure has a formation energy of −0.366 eV per atom and 16.7 Å³ per atom, and is listed with 4 atoms in its primitive cell. On its own mesh of k-points, that structure's gap is zero in r²SCAN.", "No lower state came from starting with parallel spins."]}, "run_times": {"relaxation_and_ground_state": ["The learned potential PET-MAD, first guess at the structure, which DFT may not use (4 atoms): 10 s on 4 vCPUs (AMD EPYC).", "Our DFT code, r²SCAN single point, 4 runs (4 atoms): from 4 s (432 k-points, light settings) to 9 s (432 k-points, spin-polarised, light settings) on 4 vCPUs (Intel Xeon), summing to 27 s.", "Our DFT code, r²SCAN relaxation (4 atoms, 588 k-points, 6 steps): 12 s on 4 vCPUs (Intel Xeon).", "Our DFT code, r²SCAN relaxation (4 atoms, 3,072 k-points, 5 steps): 15 s on 16 vCPUs (Intel Xeon).", "Our DFT code, r²SCAN single point with band energies (4 atoms, 704 k-points, bands at 490 k-points): 18 s on 4 vCPUs (Intel Xeon).", "Our DFT code, r²SCAN single point with density of states (4 atoms, 2,000 k-points): 27 s on 4 vCPUs (Intel Xeon).", "Our DFT code, r²SCAN+SOC single point with density of states (4 atoms, 2,000 k-points): 28 s on 16 vCPUs (Intel Xeon).", "Together these used 18 vCPU-minutes."]}}